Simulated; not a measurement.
{"formula": "BiSb3Te6", "space_group": "R3m", "property": "band gap", "method": {"name": "HSE06, without phonons or spin–orbit coupling, but for the values that name the coupling", "program": "dft", "known_error": "In our tests on 56 compounds of Tl, Pb or Bi, HSE06 without spin–orbit coupling missed the measured gap by 0.5 eV on average, and was usually too wide."}, "notes": ["The change that spin–orbit coupling makes to the gap is from HSE06 made self-consistent with it.", "The gap with the coupling is the one to compare with measurement.", "In our tests on 16 gaps under 4 eV, HSE06 with the coupling was 0.2 eV narrower than measured on average, and it can be 1 eV narrower in an ionic crystal.", "The remaining notes are on the crystal's structure and ground state.", "The ground state's two gaps alone don't show whether spin–orbit coupling has inverted the bands."], "caution": "Some of these results are doubtful; see the notes after them.", "structure": {"cell": {"a": 4.31, "c": 62.267}, "sites": [["Bi", "3a", 0, 0, 0], ["Sb", "3a", 0, 0, 0.1034], ["Sb", "3a", 0, 0, 0.4999], ["Sb", "3a", 0, 0, 0.6017], ["Te", "3a", 0, 0, 0.1937], ["Te", "3a", 0, 0, 0.2999], ["Te", "3a", 0, 0, 0.4097], ["Te", "3a", 0, 0, 0.6949], ["Te", "3a", 0, 0, 0.8017], ["Te", "3a", 0, 0, 0.9081]], "relaxed_in": "r²SCAN+rVV10", "starting_structure": "a calculated one from the Materials Project"}, "values": {"band_gap_eV": 0.54, "gap_type": "direct", "valence_top_at": "Γ", "conduction_bottom_at": "Γ", "least_direct_gap_eV": 0.54, "band_gap_with_spin_orbit_eV": 0.12, "gap_type_with_spin_orbit": "indirect", "least_direct_gap_with_spin_orbit_eV": 0.16}, "measured": ["Measured on Bi(SbTe2)3 (alloy, R-3m): band gap 0.17 eV (FTIR absorption edge)."], "ground_state": {"method": "r²SCAN+rVV10", "program": "dft", "energy_above_hull_meV_per_atom": 0, "band_gap_eV": 0.39, "band_gap_with_spin_orbit_eV": 0.07, "magnetic_order": "none"}, "notes_on_the_results": {"notes": ["In so narrow a gap the coupling may have inverted the bands, which this calculation doesn't check."]}, "run_times": {"this_property": ["HSE06 single point with band energies, 2 runs (10 atoms, bands at 3 k-points): 34 s (25 k-points) and 59 s (49 k-points) on 16 vCPUs (AMD EPYC).", "HSE06+SOC single point with band energies, 2 runs (10 atoms, 49 k-points): 4.7 min (bands at 3 k-points) and 7.4 min (bands at 2 k-points) on 32 vCPUs.", "Together these used 6.8 vCPU-hours."]}}